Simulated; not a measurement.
{"formula": "WMoTe2Se2", "space_group": "P-6m2", "property": "point defect", "of": {"defect": "Gd on W's site"}, "method": {"name": "HSE06 supercell at one k-point, with the atoms held where r²SCAN+rVV10 left them after a search in PBEsol, and corrected for its size, with the 4f electrons of Gd held in the core, as many as Gd³⁺ has", "program": "VASP 6.6.1, with our DFT code for the band gap and the permittivities, and pydefect 0.10.1 for the correction", "known_error": "This sort of defect wasn't checked systematically, but donors' levels deeper than 0.1 eV were 0.3 eV from measured ones on average, and anion vacancies' 0.5 eV; any level at which the 4f shell of Gd gains or loses an electron is missing, and so is any charge that needs one."}, "notes": ["Charges from +1 to −1 were calculated, in a supercell of 54 atoms whose images lie 10.2 Å apart. There, at one mean-value k-point, away from Γ, VASP relaxed nine defect structures with PBEsol, and then, with r²SCAN+rVV10, the best at each charge that the defect held. A relaxation stops, often at its first step in the second functional, once it is predicted to gain under 4 meV more in the first or 8 meV in the second, and that gain is counted. One that runs out of steps may have up to 50 meV left. The size correction (after Kumagai and Oba) uses a static permittivity of 7.5 to 18.2 by axis.", "The 4f electrons of Gd are held in the core, so any band edge, level or trapping that they would bring is left out.", "No charge more negative than −1 was calculated, though it may reach one, so a level may be missing. This Gd has three valence electrons fewer than the W that it replaces, so the defect could take electrons as far as a charge of −3, and may well have further acceptor levels. Only the nearest neighbours are listed, so longer bonds may be left out.", "A shallow level's depth isn't the hybrid's own, since the model takes its mass and permittivity from the study in r²SCAN.", "The remaining notes are on the crystal's structure and ground state.", "Without spin–orbit coupling, a narrow gap in r²SCAN+rVV10 of a compound of Sb, Te, Hg or Tl can be too wide as well as too narrow.", "With spin–orbit coupling a gap in r²SCAN+rVV10 is usually too narrow, so it needn't be nearer the real one than the gap without."], "caution": "Some of these results are doubtful; see the notes after them.", "structure": {"cell": {"a": 3.412, "c": 13.708}, "sites": [["W", "1a", 0, 0, 0], ["Mo", "1d", "1/3", "2/3", 0.5], ["Te", "2g", 0, 0, 0.3655], ["Se", "2h", "1/3", "2/3", 0.1187]], "relaxed_in": "r²SCAN+rVV10", "starting_structure": "a calculated one from the Alexandria database"}, "values": {"host_band_gap_eV": 1.06, "stable_charges": [0, -1], "further_charges_may_be_stable": true, "transition_levels": [{"charges": "0/-1", "above_valence_band_eV": 0.07, "below_conduction_band_eV": 0.98, "kind": "shallow acceptor"}]}, "ground_state": {"method": "r²SCAN+rVV10", "program": "our DFT code", "energy_above_hull_meV_per_atom": 35, "magnetic_order": "none"}, "notes_on_the_results": {"notes": ["VASP then ran HSE06 on two of the defect's structures and on the perfect cell, with the atoms held. Those are the states that were stable in r²SCAN or might become so, and the hybrid hasn't tested any other charge. The valence-band top is the perfect cell's highest level, moved by r²SCAN's step from its k-point to the true top, and the gap of 1.1 eV is HSE06's by our DFT code. These values leave out spin–orbit coupling, which narrows the ground state's gap by 0.13 eV.", "As the Fermi level rises through the gap, the defect's charge goes from 0 to −1. (0/−1) is shallow: no deeper state of its hole was found, and a hydrogen-like model with a calculated band mass of 1 free-electron masses binds it by roughly 0.074 eV. No positive state was found to be stable in the gap.", "Counting from the valence-band top, the study from r²SCAN+rVV10's energies, in the same gap, has (0/−1) shallow, about 0.074 eV from the valence-band top by a hydrogen-like model. Not all of that study's levels are settled.", "At a charge of −1, it has 6 Se at 2.75 Å, where W had 6 Se at 2.56 Å.", "At a charge of −1 a carrier has a wide orbital, which in so small a cell gains up to 0.11 eV too much by exchange with itself, so it may be bound that much less.", "In r²SCAN another spin lay about as low at a charge of −1. The hybrid wasn't run with that spin, so such a charge may be more stable than it seems here."]}, "run_times": {"this_property": ["Our DFT code, r²SCAN single point, 2 runs (6 atoms): 8 s (98 k-points) and 11 s (363 k-points) on 4 vCPUs (AMD EPYC).", "Our DFT code, r²SCAN single point with band energies, 2 runs (6 atoms, 243 k-points): 10 s (bands at 18 k-points) and 21 s (bands at 98 k-points) on 4 vCPUs (AMD EPYC).", "Our DFT code, HSE06 single point with band energies (6 atoms, 128 k-points, bands at 3 k-points): 1.7 min on 16 vCPUs (Intel Xeon).", "Our DFT code, HSE06 single point (6 atoms, 128 k-points): 29 s on 16 vCPUs (AMD EPYC).", "Our DFT code, r²SCAN single point with band energies (6 atoms, 243 k-points, bands at 4 k-points): 10 s on 4 vCPUs (Intel Xeon).", "Our DFT code, r²SCAN DFPT Γ-point phonons, permittivity and Born charges with their ground state (6 atoms, 363 k-points, further k-points of its own for the field's response): 38 s on 16 vCPUs (AMD EPYC).", "pydefect, finite-size charge corrections, 10 runs: 2 to 3 s each on 4 vCPUs (AMD EPYC), summing to 26 s.", "Its runs, timed or not, include those on the perfect crystal, and the semilocal search for the defect's structures."]}}